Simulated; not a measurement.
{"formula": "CoAuS2", "space_group": "R-3m", "property": "electronic permittivity and Born charges", "method": {"name": "HSE06 perturbation theory, with the ions held, on the structure from r²SCAN", "program": "dft", "known_error": "In our tests of HSE06 on 19 crystals without moments, the electronic permittivity was typically 2% from the measured one, and at worst 35% too low."}, "notes": ["The indices and the reflectance, at normal incidence, hold well below the gap and above the vibrations, and the polarisability is by Clausius and Mossotti's relation. A single permittivity is a mean over directions, and the single index and the reflectance follow from the mean electronic permittivity. The principal indices are listed lowest first, and the birefringence is their spread.", "Tensors have x along a and y in the plane of a and b, and a Born tensor is that of the atom at its site's listed position, with a row for each direction of the field.", "The structure's stability wasn't tested in HSE06.", "The values leave out spin–orbit coupling.", "The remaining notes are on the crystal's structure and ground state.", "With spin–orbit coupling a gap in r²SCAN is usually too narrow, so it needn't be nearer the real one than the gap without."], "caution": "Some of these results are doubtful; see the notes after them.", "structure": {"cell": {"a": 3.358, "c": 20.705}, "sites": [["Co", "3a", 0, 0, 0], ["Au", "3b", 0, 0, 0.5], ["S", "6c", 0, 0, 0.3883]], "relaxed_in": "r²SCAN", "starting_structure": "a calculated one from the Open Quantum Materials Database"}, "values": {"electronic_permittivity": 10.5, "refractive_index": 3.23, "principal_refractive_indices": [3.208, 3.246, 3.246], "birefringence": 0.038, "reflectance_below_the_gap": 0.278, "electronic_polarisability_Å3_per_formula_unit": 12.2, "electronic_permittivity_tensor": [[10.5, 0, 0], [0, 10.5, 0], [0, 0, 10.3]], "born_charges_e": [{"site": "Co", "mean": 0.31, "tensor": [[0.9, 0, 0], [0, 0.9, 0], [0, 0, -0.86]]}, {"site": "Au", "mean": 0.16, "tensor": [[-0.05, 0, 0], [0, -0.05, 0], [0, 0, 0.56]]}, {"site": "S", "mean": -0.23, "tensor": [[-0.42, 0, 0], [0, -0.42, 0], [0, 0, 0.15]]}]}, "ground_state": {"method": "r²SCAN", "program": "dft", "energy_above_hull_meV_per_atom": 0, "magnetic_order": "none"}, "notes_on_the_results": {"notes": ["Where the gap without exact exchange is narrow or closed, as it is here, HSE06's electronic permittivity can be far off.", "The remaining notes are on the crystal's structure and ground state.", "At its size, the gap in r²SCAN is typically 20 to 40% too narrow, by our tests, and can be under half the real one."]}, "run_times": {"this_property": ["HSE06 single point (4 atoms, 196 k-points): 9 s on 16 vCPUs (AMD EPYC).", "HSE06 DFPT permittivity and Born charges with their ground state (4 atoms, 196 k-points, further k-points of its own for the field's response): 33 s on 16 vCPUs (AMD EPYC).", "Together these used 11 vCPU-minutes."]}}